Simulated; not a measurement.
{"formula": "C6H4N2S3", "space_group": "Cc", "property": "spin–orbit splittings at the band edges", "method": {"name": "r²SCAN with spin–orbit coupling", "program": "dft", "known_error": "In our tests on 11 semiconductors with no atom heavier than tellurium, r²SCAN's split-off energies were typically 5% under the measured ones (in Carrier and Wei, arXiv:cond-mat/0403409), while its gaps are usually too narrow, and its spin splittings have had only one test against measurement (Sakano et al., arXiv:1205.3005)."}, "notes": ["The bands, and so the gap, were made self-consistent with spin–orbit coupling, with no atom moved.", "Coordinates of k are in the reciprocal axes of the conventional cell.", "The remaining notes are on the crystal's structure and ground state.", "In a crystal of molecules, the gap in r²SCAN+rVV10 was typically 35 to 45% narrower than by G₀W₀ in our tests."], "structure": {"cell": {"a": 5.164, "b": 13.592, "c": 10.793, "beta": 93.84}, "sites": [["C", "4a", 0, 0.0081, 0], ["C", "4a", 0.0406, 0.2687, 0.692], ["C", "4a", 0.0914, 0.1544, 0.8353], ["C", "4a", 0.1588, 0.4053, 0.0738], ["C", "4a", 0.2209, 0.4876, 0.1427], ["C", "4a", 0.3256, 0.2103, 0.2537], ["H", "4a", 0.0159, 0.3502, 0.0926], ["H", "4a", 0.0965, 0.3074, 0.6105], ["H", "4a", 0.126, 0.4909, 0.725], ["H", "4a", 0.1753, 0.1569, 0.2294], ["N", "4a", 0.1902, 0.1921, 0.7378], ["N", "4a", 0.4143, 0.4552, 0.6017], ["S", "4a", 0.2513, 0.0585, 0.9184], ["S", "4a", 0.3097, 0.7113, 0.8775], ["S", "4a", 0.3481, 0.4, 0.951]], "relaxed_in": "r²SCAN+rVV10", "starting_structure": "a measured one from the Crystallography Open Database"}, "values": {"r²SCAN_gap_without_the_coupling_eV": 3.09, "r²SCAN_gap_with_the_coupling_eV": 3.09, "valence_top_at": "near k = (0.27, 0.02, −0.35)", "conduction_bottom_at": "near k = (0.52, 0.02, 0.4)", "valence_spin_splitting_meV": 1, "conduction_spin_splitting_meV": 1}, "ground_state": {"method": "r²SCAN+rVV10", "program": "dft", "energy_above_hull_meV_per_atom": 288, "magnetic_order": "none"}, "notes_on_the_results": {"notes": ["Without the coupling, neither edge is a threefold level that lies clear of the other bands, so no split-off energy is given.", "Spins at the valence edge: the band's two branches lie within 1 meV of each other. The edge is a valley away from the k-points at which time reversal makes them meet, so it has no linear coefficient.", "Spins at the conduction edge: the band's two branches lie 1.3 meV apart. The edge is a valley away from the k-points at which time reversal makes them meet, so it has no linear coefficient."]}, "run_times": {"this_property": ["r²SCAN single point (30 atoms, 30 k-points): 14 s on 4 vCPUs (AMD EPYC).", "r²SCAN single point (30 atoms, 108 k-points): 13 s on 16 vCPUs (AMD EPYC).", "r²SCAN single point with band energies, 2 runs (30 atoms, 30 k-points): 13 s (bands at 42 k-points) and 17 s (bands at 68 k-points) on 16 vCPUs (AMD EPYC).", "r²SCAN+SOC single point with band energies (30 atoms, 30 k-points, with a search for the band edges over many further k-points): 62 s on 16 vCPUs (AMD EPYC).", "Together these used 29 vCPU-minutes."]}}